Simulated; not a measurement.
{"formula": "Mg2CdS3", "space_group": "Fdd2", "property": "effective masses", "method": {"name": "r²SCAN without spin–orbit coupling or phonons, as the bare bands' conductivity masses, averaged over each edge's carriers at 300 K", "program": "The DFT code and BoltzTraP2 26.3.1", "known_error": "In our tests against HSE06 with spin–orbit coupling, r²SCAN's mean masses were 8% off for the electrons of 12 semiconductors and 13% off for the holes of nine, which were mostly too light."}, "notes": ["A carrier's mass is the harmonic mean over directions.", "The distance to the next band is the least at one k-point, among the states within 0.1 eV of the edge.", "The remaining notes are on the crystal's structure and ground state.", "The gap in r²SCAN is typically 20 to 30% too narrow, by our tests."], "structure": {"cell": {"a": 8.102, "b": 24.308, "c": 11.464}, "sites": [["Mg", "8a", 0, 0, 0], ["Mg", "8a", 0, 0, 0.4994], ["Mg", "16b", 0.0008, 0.166, 0.4989], ["Cd", "16b", 0.0007, 0.3319, 0.4992], ["S", "16b", 0.0003, 0.2464, 0.3703], ["S", "16b", 0.0077, 0.0814, 0.8751], ["S", "16b", 0.0073, 0.4171, 0.8775]], "relaxed_in": "r²SCAN", "starting_structure": "a calculated one from the Alexandria database"}, "values": {"electron_mass_mₑ": 0.27, "electron_masses_by_direction_mₑ": {"along a": 0.27, "along c": 0.28, "along b": 0.28}, "electron_density_of_states_mass_mₑ": 0.27, "effective_density_of_conduction_states_at_300_K_per_cm3": 3.5e+18, "conduction_bottom_at": "Γ", "distance_to_the_next_conduction_band_eV": 0.92, "hole_mass_mₑ": 1.5, "hole_masses_by_direction_mₑ": {"along a": 1.0, "along c": 1.6, "along b": 3.3}, "hole_density_of_states_mass_mₑ": 3.4, "effective_density_of_valence_states_at_300_K_per_cm3": 1.5e+20, "valence_top_at": "Γ", "distance_to_the_next_valence_band_eV": 0.0}, "ground_state": {"method": "r²SCAN", "program": "dft", "energy_above_hull_meV_per_atom": 21, "magnetic_order": "none"}, "run_times": {"this_property": ["r²SCAN single point with band energies, 6 runs (24 atoms, 25 k-points): from 17 s (bands at 26 k-points) to 95 s (bands at 320 k-points) on 16 vCPUs (AMD EPYC), summing to 6.2 min.", "BoltzTraP2, band interpolation and Boltzmann transport (24 atoms, 9 bands, 604 irreducible k-points): 9 s on 4 vCPUs (AMD EPYC).", "Together these used 1.7 vCPU-hours."]}}